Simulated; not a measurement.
{"series": "Rh(acac)* (acac is acetylacetonate, C5H7O2), on the clean faces of conductors", "what_changes": "the face", "about": "These values are gathered from the members' own records, and the series may have further members that aren't given here. A pair of members is compared in the methods that have both. The methods disagree on it if two put it in opposite orders, each by more than any stated margin, and it's otherwise too close to tell if one is within that margin. Signs are counted likewise. A percentage is null where the mean size is within the margin. Agreement between methods doesn't show that they're right.", "quantities": [{"quantity": "the energy of Rh(solid) + 5 CH4(g) + 2 H2O(g) → Rh(acac)* + 8.5 H2(g), in eV", "methods_and_checks": ["Plane-wave PAW DFT. rev-vdW-DF2 made the structures and vibrations, from starts that learned potentials proposed, and r²SCAN+rVV10, optB88-vdW and RPBE are single points on those structures. optB88-vdW is close kin to rev-vdW-DF2, so their agreement shows little, and RPBE has no dispersion, so it binds large fragments too weakly. A star marks what is adsorbed. Each fragment is alone in its cell on a clean face, where a film that grows is crowded and rough. Energies are electronic, with no zero-point energy unless they say so. Against 9 binding energies of H, O and small molecules on Ru, Rh and Ir, derived from measurements, the mean absolute error was 0.33 eV (29% of the mean size) in rev-vdW-DF2, 0.49 (43%) in r²SCAN+rVV10, 0.33 (29%) in optB88-vdW and 0.29 (25%) in RPBE. In rev-vdW-DF2, all of them were too strong. RPBE's error is mostly that of NH₃ and two alkanes, which it binds too weakly or not at all. In rev-vdW-DF2, 7 differences between them of over 0.2 eV (0.61 on average) were 25% off, and 100% had the right sign. So rev-vdW-DF2 missed our pass mark (0.2 eV and 25%, with differences under 50% off and 85% right in sign). Trends between faces are barely tested. No measured case had a halogen, a precursor or a large ligand, or was on Mo or a compound. In all 26 whole reactions that were checked against tabulated enthalpies (of metal halides, carbonyls and RuO₄), all four methods put the way from the gaseous precursor to the film too far uphill, by a mean 1.6 to 1.9 eV a molecule (47% to 57% of the mean size). Their spread doesn't show this error, and how it's shared among the steps is unknown."], "members": [{"member": "MnP-type RhSi(011)", "rev-vdW-DF2": 3.57, "r²SCAN+rVV10": 4.04, "optB88-vdW": 3.32, "RPBE": 5.59}, {"member": "Rh(100)", "rev-vdW-DF2": 4.46, "r²SCAN+rVV10": 4.72, "optB88-vdW": 4.3, "RPBE": 6.95}, {"member": "Rh(111)", "rev-vdW-DF2": 5.53, "r²SCAN+rVV10": 5.96, "optB88-vdW": 5.25, "RPBE": 7.61}, {"member": "Rh(211)", "rev-vdW-DF2": 3.99, "r²SCAN+rVV10": 4.3, "optB88-vdW": 3.81, "RPBE": 6.24}, {"member": "RhAl(110)", "rev-vdW-DF2": 4.77, "r²SCAN+rVV10": 5.27, "optB88-vdW": 4.47, "RPBE": 6.92}], "agreement": {"margin": 0.05, "all methods but RPBE": {"on_each_member's_sign": {"agree": 5, "disagree": 0}, "on_each_pair's_order": {"agree": 10, "disagree": 0}}, "all methods": {"on_each_member's_sign": {"agree": 5, "disagree": 0}, "on_each_pair's_order": {"agree": 9, "disagree": 0, "too_close_to_tell": 1}}, "r²SCAN+rVV10 against rev-vdW-DF2": {"on_each_member's_sign": {"agree": 5, "disagree": 0}, "on_each_pair's_order": {"agree": 10, "disagree": 0}, "mean_difference": 0.394, "mean_absolute_difference_as_percent_of_the_mean_size": 8.8, "mean_absolute_difference_in_changes_between_members_as_percent_of_their_mean_size": 13.6}, "optB88-vdW against rev-vdW-DF2": {"on_each_member's_sign": {"agree": 5, "disagree": 0}, "on_each_pair's_order": {"agree": 10, "disagree": 0}, "mean_difference": -0.234, "mean_absolute_difference_as_percent_of_the_mean_size": 5.2, "mean_absolute_difference_in_changes_between_members_as_percent_of_their_mean_size": 8.1}, "RPBE against rev-vdW-DF2": {"on_each_member's_sign": {"agree": 5, "disagree": 0}, "on_each_pair's_order": {"agree": 9, "disagree": 0, "too_close_to_tell": 1}, "mean_difference": 2.2, "mean_absolute_difference_as_percent_of_the_mean_size": 49.2, "mean_absolute_difference_in_changes_between_members_as_percent_of_their_mean_size": 23.6}}}]}